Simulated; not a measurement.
{"formula": "CuGaI4", "space_group": "I-4", "property": "Bader charges", "method": {"name": "r²SCAN+rVV10, with Bader's analysis of the density", "program": "our DFT code", "known_error": "In our tests on over 100 crystals, our DFT code's and VASP's mean charges of an element differed by 0.01 e in the median, and by about 0.3 e at most, in perchlorates, where our DFT code's match a calculation with all the electrons."}, "notes": ["A Bader charge is not an oxidation state: in a salt it's usually smaller, and in an alloy it also counts how the atoms share the space.", "Our own script averages the atoms' charges, and gives any maximum of the density on a bond between two like atoms of a non-metal or metalloid to those atoms.", "The values leave out spin–orbit coupling.", "The remaining notes are on the crystal's structure and ground state.", "r²SCAN+rVV10 puts Cu's and Ag's filled d levels too high, so such a compound's gap is typically 1 to 2 eV too narrow, and can close.", "With spin–orbit coupling a gap in r²SCAN+rVV10 is usually too narrow, so it needn't be nearer the real one than the gap without."], "structure": {"cell": {"a": 6.07, "c": 11.472}, "sites": [["Cu", "2a", 0, 0, 0], ["Ga", "2c", 0, 0.5, 0.25], ["I", "8g", 0.2439, 0.2492, 0.3772]], "relaxed_in": "r²SCAN+rVV10", "starting_structure": "a measured one from the Crystallography Open Database"}, "values": {"mean_charges_e": {"Cu": 0.39, "Ga": 1.02, "I": -0.35}, "mean_basin_volumes_Å3": {"Cu": 16.6, "Ga": 15.6, "I": 44.8}}, "ground_state": {"method": "r²SCAN+rVV10", "program": "our DFT code", "energy_above_hull_meV_per_atom": 0, "magnetic_order": "none"}, "run_times": {"this_property": ["Our DFT code, r²SCAN+rVV10 single point with Bader charges (6 atoms, 200 k-points): 33 s on 4 vCPUs (AMD EPYC)."]}}